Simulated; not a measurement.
{"formula": "Cs2PdBr3F", "space_group": "Amm2", "property": "relaxed structure and formation energy", "method": {"name": "r²SCAN+rVV10", "program": "dft"}, "notes": ["A learned potential took the relaxation's first steps, and DFT finished it. No distortion of lower symmetry was looked for, except any that an order of spins or orbitals brings, so the crystal may be unstable against one.", "The hull is built from a list of measured and predicted phases of these elements, in the same method. Most of those were relaxed by a learned potential and then loosely by DFT, which in a few left the potential's cell as it was.", "In our tests the cohesive energies of 22 transition metals missed by 0.4 eV per atom on average, and a compound carries its elements' errors in proportion.", "A label such as Br1 counts that element's sites, in the structure's order.", "The formation energy is relative to bcc Cs, fcc Pd (ferromagnetic in r²SCAN+rVV10, unlike the real metal; the moments lower that metal by about 10 meV per Pd atom), solid Br₂ and F₂ molecules.", "Our list of phases has no other structure of this formula, so none was compared.", "In our tests on compounds of Rh, Ir, Pd, Pt or Au with oxygen or a halogen, the gap in r²SCAN+rVV10 was typically 30 to 50% narrower than HSE06's, which may itself be too wide."], "values": {"formation_energy_eV_per_atom": -1.619, "energy_above_hull_meV_per_atom": 23, "cohesive_energy_eV_per_atom": 3.24, "band_gap_eV": 1.6, "gap_is_direct": true, "least_direct_gap_eV": 1.6, "density_g_per_cm3": 4.38, "volume_Å3_per_atom": 34.14, "magnetic_order": "none", "dimensions_of_bonding": 3, "is_polar": true, "nearest_neighbours_Å": {"Pd–F": 2.04, "Pd–Br": 2.4, "Cs–F": 3.07}, "neighbours": {"Cs": "2 F at 3.07 Å (93° apart) and 6 Br (4 at 3.59 and 2 at 3.66 Å) [distorted CsF₂Br₆ cube]", "Pd": "1 F at 2.04 Å and 3 Br (1 at 2.40 and 2 at 2.46 Å) [PdFBr₃ square]", "Br1": "1 Pd at 2.40 Å and 4 Cs at 3.59 Å", "Br2": "1 Pd at 2.46 Å and 4 Cs (2 at 3.59 and 2 at 3.66 Å)", "F": "1 Pd at 2.04 Å and 4 Cs at 3.07 Å"}, "shortest_distances_of_other_pairs_Å": {"Cs–Cs": 3.92}, "lowest_mixture_of_other_formulas": [{"formula": "CsPdBr3", "space_group": "Pm-3m", "share_of_atoms": 0.571, "formation_energy_eV_per_atom": -1.116, "structure_is_from": "the Materials Project"}, {"formula": "Cs3PdF5", "space_group": "P4/mbm", "share_of_atoms": 0.257, "formation_energy_eV_per_atom": -2.533, "structure_is_from": "the Materials Project"}, {"formula": "CsBr", "space_group": "Pm-3m", "share_of_atoms": 0.171, "formation_energy_eV_per_atom": -2.06, "structure_is_from": "the Materials Project"}], "energy_above_that_mixture_meV_per_atom": 23}, "structure": {"cell": {"a": 4.457, "b": 9.48, "c": 11.312}, "sites": [["Cs", "4d", 0, 0.2067, 0], ["Pd", "2b", 0.5, 0, 0.2479], ["Br", "2b", 0.5, 0, 0.4604], ["Br", "4e", 0.5, 0.2593, 0.2454], ["F", "2b", 0.5, 0, 0.0679]], "relaxed_in": "r²SCAN+rVV10", "before_relaxation": {"source": "a calculated one, made by putting other elements into a structure from the Materials Project or the Crystallography Open Database and relaxing it with the learned potential PET-OMat", "space_group": "Amm2", "cell": {"a": 4.698, "b": 9.985, "c": 11.469}, "sites": [["Cs", "4d", 0, 0.2125, 0], ["Pd", "2b", 0.5, 0, 0.2451], ["Br", "2b", 0.5, 0, 0.4565], ["Br", "4e", 0.5, 0.2471, 0.2438], ["F", "2b", 0.5, 0, 0.0656]]}}, "notes_on_the_results": {"notes": ["No moments survive from a start with parallel spins.", "The band gap is direct, at the zone-boundary point k = (0, 0, 1). Here k is in the reciprocal axes of the conventional cell."], "on_the_method": {"known_error": "On compounds with a large volume per atom in our tests, it missed measured formation enthalpies by 0.06 eV per atom and volumes by 1.7% on average. Its competing phases and elements may have used any of our builds. Put on one zero, their energies agreed within 0.13 meV per atom in nine of ten, but about one magnetic run in fifty ended in another state."}}, "run_times": {"relaxation_and_ground_state": ["The learned potential PET-MAD, first guess at the structure, which DFT may not use (7 atoms): 12 s on 4 vCPUs (AMD EPYC).", "r²SCAN+rVV10 single point, 2 runs (7 atoms): 10 s (45 k-points, spin-polarised) and 18 s (168 k-points) on 4 vCPUs (Intel Xeon).", "r²SCAN+rVV10 relaxation (7 atoms, 45 k-points, 7 steps): 23 s on 4 vCPUs (Intel Xeon).", "r²SCAN+rVV10 single point with band energies, 2 runs (7 atoms, 45 k-points): 12 s (bands at 16 k-points) and 23 s (bands at 72 k-points) on 4 vCPUs (Intel Xeon).", "Together these used 6.5 vCPU-minutes."]}}